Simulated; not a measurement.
{"formula": "Ag2MnF8", "space_group": "P-3m1", "property": "a calculation that gave no result", "of": {"calculation": "a fit to the energies of spin orders", "settings": {"transition": "Néel"}}, "method": {"name": "a fit to the energies of spin orders, for the crystal as relaxed in r²SCAN+U (U = 1.7 eV on Mn)", "program": "The DFT code for the ground state"}, "notes": ["The remaining notes are on the crystal's structure and ground state.", "r²SCAN+U can choose the wrong magnetic order, or give one to a crystal that really has none."], "caution": "The crystal's structure or ground state is in some doubt; see the notes after the results.", "structure": {"cell": {"a": 6.419, "c": 4.142}, "sites": [["Ag", "2d", "1/3", "2/3", 0.2127], ["Mn", "1a", 0, 0, 0], ["F", "2d", "1/3", "2/3", 0.715], ["F", "6i", 0.1354, 0.8646, 0.2422]], "relaxed_in": "r²SCAN+U (U = 1.7 eV on Mn)", "starting_structure": "a calculated one from the Alexandria database"}, "ground_state": {"method": "r²SCAN+U", "program": "dft", "energy_above_hull_meV_per_atom": 76, "magnetic_order": "antiferromagnetic"}, "notes_on_the_results": {"notes": ["The calculation in r²SCAN+U (U = 1.7 eV on Mn) gave no ordering temperature. The couplings were to be fitted to the energies of collinear orders. 14 runs were made, in cells of up to 22 atoms, of which 8 are left out, for moments that changed their sizes or directions. The k-meshes have 72 to 100 points. That leaves too few to fix the couplings, so there are no values. Spins that turn over or change size with their order don't follow a Heisenberg model.", "The remaining notes are on the crystal's structure and ground state.", "Another structure of this formula, one from Alexandria in space group C2/m, lies 37 meV per atom below the crystal.", "The crystal has moments on Ag, which has no U, and in our tests on such compounds the gap in r²SCAN+U was typically a third of HSE06's."]}, "run_times": {"this_calculation": ["r²SCAN+U single point, 11 runs (22 atoms, spin-polarised): from 7 s (100 k-points) to 15 s (72 k-points) on 16 vCPUs (AMD EPYC), summing to 1.9 min.", "r²SCAN+U single point, 3 runs (11 atoms, 175 k-points, spin-polarised): 12 to 31 s each on 4 vCPUs (AMD EPYC), summing to 56 s.", "Together these used 35 vCPU-minutes."]}}